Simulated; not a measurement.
{"formula": "NaCrTiS4", "space_group": "Cm", "property": "altermagnetism and spin splitting", "method": {"name": "r²SCAN", "program": "dft", "known_error": "Its classing of a given order agreed with a second analysis for all 137 antiferromagnets in our tests, so it is as sure as the calculated order and structure."}, "notes": ["The remaining notes are on the crystal's structure and ground state.", "r²SCAN can choose the wrong magnetic order, or give one to a crystal that really has none."], "caution": "The crystal's structure or ground state is in some doubt; see the notes after the results.", "structure": {"cell": {"a": 13.857, "b": 3.499, "c": 5.927, "beta": 97}, "sites": [["Na", "2a", 0, 0, 0], ["Cr", "2a", 0.2509, 0, 0.1139], ["Ti", "2a", 0.7503, 0, 0.5927], ["S", "2a", 0.1482, 0, 0.4147], ["S", "2a", 0.3489, 0, 0.8051], ["S", "2a", 0.6542, 0, 0.9195], ["S", "2a", 0.8519, 0, 0.3023]], "relaxed_in": "r²SCAN", "starting_structure": "a calculated one, made by putting other elements into a structure from the Materials Project or the Crystallography Open Database and relaxing it with the learned potential PET-OMat"}, "values": {"is_altermagnet": false, "largest_spin_moment_within_a_sphere_μB": 2.69}, "ground_state": {"method": "r²SCAN", "program": "dft", "energy_above_hull_meV_per_atom": 0, "magnetic_order": "antiferromagnetic"}, "notes_on_the_results": {"notes": ["In the calculated order, spins are parallel out to 3.50 Å, and opposed in all of the Cr–Cr pairs at 5.93 Å and in all at 6.88 Å. The real crystal's pattern can be another.", "It isn't an altermagnet, since a translation takes one spin's atoms to the other's, which makes the two spins' bands the same at every k-point. None of the orders that were searched is one.", "The remaining notes are on the crystal's structure and ground state.", "Without a U, the gap in r²SCAN of a compound with moments on an open d shell can be several times too narrow."]}}